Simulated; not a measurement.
{"material": "amorphous C₈₃Si₁₇ at 2.318 g/cm³", "nominal_atomic_percent": {"C": 83.0, "Si": 17.0}, "how_its_cells_were_made": "Learned potentials (NEPs) cooled 6 melts of about 100 atoms (starting temperature 4200 to 4400 K) at 150 K/ps, at the stated density. Of several coolings of each, the amorphous one of lowest energy was annealed by the learned potential PET-MAD. The amorphous ones were 3 from NEP89. VASP, in r²SCAN+rVV10 without spin, then relaxed each glass's atoms at 0 K. Springs hindered gas molecules from forming while it was hot. The density is an input. So fast a quench leaves far more dangling bonds than a real film has, and the composition may really crystallise or unmix.", "cells": 3, "density": {"method": "It's an input.", "g_per_cm3": 2.32}, "pressure": {"method": "The static pressure at that density, in r²SCAN+rVV10 by our DFT code.", "known_error": "It was within 1.5 GPa of VASP's in 19 films. It depends on the quench, and isn't a prediction of a deposited film's stress.", "gpa": -4.2}, "thermal_conductivity": {"method": "Calculated by the harmonic theory of Allen and Feldman, in r²SCAN+rVV10 without spin, by our plane-wave PAW DFT code. That relaxed each cell's atoms again at its volume, to 0.003 eV/Å, and found its force constants by perturbation theory, at 500 eV and the k-point (¼, ¼, ¼). They were interpolated to 4×4×4 wavevectors. The long-ranged forces of the Born charges are left out in every cell, where the filled and empty levels at that k-point, which may be a defect's, lie within 0.5 eV, and the levels there are smeared by 0.05 eV. A mode's diffusivity sums its couplings to the others by the heat flux, and we gave that sum's delta function a Gaussian's standard deviation of 2.2 to 2.3 meV, which is four spacings of the lower half of the modes. The modes have Bose–Einstein statistics, and the structure is frozen at every temperature. Anharmonicity, the long free paths of sound waves, any electrons' heat and a film's interfaces are left out.", "known_error": "It failed its check, and can read far too low. For 17 films of silicon nitride, silicon and carbon at room temperature, it gave a median 0.7 of the measured value, and 0.4 to 1.0 for eight in ten. It told them apart no better than one constant does. Hydrogenated silicon came out at a third of the measured value, and a bulk diamond-like carbon at under a tenth. Three carbon films read 0.8 to 1.5 at room temperature, and 0.4 to 0.9 at 100 K.", "numerical_tests": "In tests on ten networks' cells, more k-points moved the value at 300 K by 1% or less, and the Born charges' forces by up to 3%. Twice the atoms raised silicon's by 11%. VASP's force constants, with our own sum, agreed within about 1% in one cell.", "cautions": ["Some of these results are doubtful; see the notes after them."], "at_300_k_w_per_m_k": 1.27, "its_standard_error_over_the_cells": 0.04, "by_cell_at_300_k_w_per_m_k": {"1": 1.19, "2": 1.29, "3": 1.34}, "thermal_diffusivity_at_300_k_mm2_per_s": 0.702, "by_temperature_w_per_m_k": {"100 K": 0.42, "150 K": 0.7, "200 K": 0.934, "250 K": 1.12, "300 K": 1.27, "400 K": 1.48, "500 K": 1.61, "600 K": 1.69}, "notes_on_the_results": {"cautions": ["In every cell, halving or doubling the Gaussian changes the value at 100 K by 12 to 13%."]}}, "minimum_thermal_conductivity": {"method": "Cahill and Pohl's formula, for comparison, with the speeds of sound from Voigt's averages of VASP's r²SCAN+rVV10 elastic constants. For those a learned potential proposed how the ions follow a strain.", "known_error": "For 17 films, the value at 300 K was a median 0.75 of the measured one, and 0.55 to 1.5 for eight in ten. It told them apart no better than one constant does.", "longitudinal_and_transverse_speeds_km_per_s": [10.7, 6.23], "at_300_k_w_per_m_k": 1.6, "at_high_temperature_w_per_m_k": 2.7}, "thermodynamics": {"method": "Our harmonic sums over the same r²SCAN+rVV10 modes of our DFT code, at constant volume.", "known_error": "They weren't checked against measurements. They leave out anharmonicity, expansion, the glass transition and the configurational entropy.", "heat_capacity_j_per_g_k": {"100 K": 0.176, "150 K": 0.339, "200 K": 0.5, "250 K": 0.648, "300 K": 0.78, "400 K": 0.997, "500 K": 1.16, "600 K": 1.27}, "vibrational_entropy_at_300_k_j_per_k_and_mole_of_atoms": 8.27, "zero_point_energy_mev_per_atom": 138.0}, "vibrations": {"method": "Our sums over the same harmonic r²SCAN+rVV10 modes and Allen–Feldman diffusivities of our DFT code, with the cells pooled. A participation ratio is 1 where all atoms share a mode's energy equally.", "known_error": "They weren't checked against measurements. In four cells of various glasses, VASP's wavenumbers agreed within about 5 cm⁻¹ (root mean square). So small a cell describes the lowest band poorly, and overstates a localised mode's participation ratio.", "columns": ["per cent of the modes", "their mean diffusivity in mm²/s", "per cent of the conductivity at 300 K", "their mean participation ratio at Γ"], "by_wavenumber_per_cm": {"0 to 100": [0.9, 2.401, 6.9, 0.03], "100 to 200": [5.7, 1.029, 17.3, 0.29], "200 to 300": [8.3, 0.9, 20.4, 0.34], "300 to 400": [9.8, 0.776, 18.6, 0.39], "400 to 500": [9.9, 0.635, 13.4, 0.42], "500 to 600": [8.8, 0.543, 8.6, 0.45], "600 to 700": [8.7, 0.487, 6.2, 0.45], "700 to 800": [9.0, 0.403, 4.2, 0.38], "800 to 900": [5.5, 0.394, 2.0, 0.34], "900 to 1000": [4.8, 0.321, 1.1, 0.27], "1000 to 1100": [4.4, 0.292, 0.7, 0.24], "1100 to 1200": [5.1, 0.188, 0.4, 0.22], "1200 to 1300": [5.6, 0.126, 0.2, 0.2], "1300 to 1400": [5.8, 0.099, 0.1, 0.18], "1400 to 1500": [4.7, 0.076, 0.1, 0.15], "1500 to 1600": [2.0, 0.032, 0.0, 0.07], "1600 to 1700": [0.4, 0.003, 0.0, 0.03], "1800 to 1900": [0.1, 0.004, 0.0, 0.03], "2000 to 2100": [0.2, 0.0, 0.0, 0.02], "2100 to 2200": [0.1, 0.0, 0.0, 0.02]}}, "notes_on_the_results": {"remarks": ["3 of the 6 melts ended with crystallites or stacked layers, and are left out."]}, "run_times": ["r²SCAN+rVV10 relaxation, perturbation theory and Allen–Feldman sums in our DFT code, 3 runs (100 atoms): 385 to 397 s each on 16 vCPUs (AMD EPYC)."]}